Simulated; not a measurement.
{"series": "A molecule breaks one of a surface atom's bonds (the proton's relay: none; the surface: Si(100)-(2×1), with one H on each dimer atom; the site: 1; the bond: to *Si (a back bond); the atom's end groups: H; the atom's bonds to the solid: 3; the strain, in %: -2)", "what_changes": "the etchant", "about": "These values are gathered from the members' own records, and the series may have further members that aren't given here. A pair of members is compared in the methods that have both. The methods disagree on it if two put it in opposite orders, each by more than any stated margin, and it's otherwise too close to tell if one is within that margin. Signs are counted likewise. A percentage is null where the mean size is within the margin. Agreement between methods doesn't show that they're right.", "quantities": [{"quantity": "the reaction energy, in eV", "methods_and_checks": ["Plane-wave PAW DFT on slabs in VASP 6.6.1, with no zero-point terms. A learned potential proposed the structures, r²SCAN+rVV10 converged them, and any other method is a single point on those. Where 17 saddles from the same search were set against experiments, mostly for small molecules on silicon and metals, r²SCAN+rVV10's energy from the gas was off by 0.38 eV on average (70% of their mean size), and too low in 16. Against seven measured activation energies of eliminations from silanes, halodisilanes and germanes in the gas, r²SCAN+rVV10 with zero-point terms was off by 0.18 eV on average (8%), and missed our mark on the changes between like reactions (0.28 eV off, or about 100% of their mean size). On those molecules ωB97M-V (7%) and CCSD(T) (5%) met our marks. The highest step of one atom's removal didn't predict the measured activation energies of eight whole etches of Si and SiO₂, and missed our mark. Three of those, all by halogens or their atoms, had a stage for which no path to a stable product was found, and the other five were off by 0.8 eV on average (about 80%). These checks, and any counts of repeated searches, are from calculations in our DFT code, another code. The quickest 26 of 28 steps that were searched afresh in both codes had the same sort of outcome, though in one a search found only a part of the path. Their r²SCAN+rVV10 barriers and other energies differed by a mean 0.018 eV (under 2%), and by at most 0.05 eV but for two reaction energies (0.13 and 0.28 eV), whose searches probably found different products. The other 2 weren't compared. RPBE has no dispersion term, so can put a state that dispersion binds, as it does a large adsorbed molecule, far too high. The methods' agreement is therefore also counted without it."], "members": [{"member": "F₂", "note": "Its own record lists a doubt. A search for the etchant's first reaction there has a record of its own.", "r²SCAN+rVV10": -6.8, "HSE06-D3(BJ)": -6.54, "rev-vdW-DF2": -6.46, "RPBE": -5.89}, {"member": "HCl", "note": "Its own record lists a doubt. It's to the lowest product found. The first search's product gives -0.13 eV in r²SCAN+rVV10. ", "r²SCAN+rVV10": -0.19, "HSE06-D3(BJ)": -0.15, "rev-vdW-DF2": -0.19, "RPBE": 0.27}, {"member": "H₂O₂", "note": "Its own record lists a doubt. A search for the etchant's first reaction there has a record of its own.", "r²SCAN+rVV10": -4.0, "HSE06-D3(BJ)": -3.83, "rev-vdW-DF2": -3.72, "RPBE": -3.01}], "agreement": {"margin": 0.03, "all methods but RPBE": {"on_each_member's_sign": {"agree": 3, "disagree": 0}, "on_each_pair's_order": {"agree": 3, "disagree": 0}}, "all methods": {"on_each_member's_sign": {"agree": 2, "disagree": 1}, "on_each_pair's_order": {"agree": 3, "disagree": 0}}, "HSE06-D3(BJ) against r²SCAN+rVV10": {"on_each_member's_sign": {"agree": 3, "disagree": 0}, "on_each_pair's_order": {"agree": 3, "disagree": 0}, "mean_difference": 0.157, "mean_absolute_difference_as_percent_of_the_mean_size": 4.3, "mean_absolute_difference_in_changes_between_members_as_percent_of_their_mean_size": 3.3}, "rev-vdW-DF2 against r²SCAN+rVV10": {"on_each_member's_sign": {"agree": 3, "disagree": 0}, "on_each_pair's_order": {"agree": 3, "disagree": 0}, "mean_difference": 0.207, "mean_absolute_difference_as_percent_of_the_mean_size": 5.6, "mean_absolute_difference_in_changes_between_members_as_percent_of_their_mean_size": 5.1}, "RPBE against r²SCAN+rVV10": {"on_each_member's_sign": {"agree": 2, "disagree": 1}, "on_each_pair's_order": {"agree": 3, "disagree": 0}, "mean_difference": 0.787, "mean_absolute_difference_as_percent_of_the_mean_size": 21.5, "mean_absolute_difference_in_changes_between_members_as_percent_of_their_mean_size": 8.0}}}]}